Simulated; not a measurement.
{"title": "Selective deposition: binding and first reactions of OctSH [1-octanethiol] on amorphous SiO₂ with 4.1 OH per nm²", "notation": "A star marks what is bound to the surface.", "series": [{"series": "Selective deposition: OctSH [1-octanethiol] on each surface", "what_changes": "the surface"}, {"series": "Selective deposition: each inhibitor on amorphous SiO₂ with 4.1 OH per nm²", "what_changes": "the inhibitor"}], "method": {"slab": "The slab was cut from a glass that the learned potential PET-MAD-S 1.6 quenched from the melt, and that r²SCAN+rVV10 relaxed to zero stress. Its lower part is held, and the cut bonds there are capped with H or OH. That potential chose which silanols to condense, and annealed the top, and r²SCAN+rVV10 then chose among several forms. The cell holds 2 copies of that patch, and the counts and areas in its description are for one. For this record DFT relaxed all but the 68 held atoms of the slab's 202 (Si₅₈H₂₄O₁₂₀), in a periodic cell of 16.90 by 17.16 Å at 90° (2.90 nm²) that is 32.5 Å high.", "dft": "Plane-wave PAW DFT, with a cutoff of 540 eV (around which the plane waves fade out), the Γ point alone, Gaussian smearing of 0.01 eV and a dipole correction. Each gas is one molecule in a box, at the same cutoff. Structures were converged on r²SCAN+rVV10's own forces, to 0.03 eV/Å unless a doubt says otherwise, by our optimiser, in which a learned potential only chooses the next point. Each energy is then a single point with a search for lower electronic states, magnetic ones included. The values in HSE06-D3(BJ), optB88-vdW, rev-vdW-DF2 and ωB97M-V are such single points on r²SCAN+rVV10's structures, and not those methods' own minima or saddles.", "search_for_poses": "Poses of the whole molecule were proposed by the learned potential PET-MAD-S 1.6.0 and another learned potential, from 240 starts and by brief heating. DFT relaxed 7 of the lowest. The bound state is the lowest that stayed whole, of those and of the reactions' own starts, and a lower one may exist.", "search_for_reactions": "The sorts of reaction were chosen by rule, from the molecule's groups and the face's sites. Each was searched with the potential PET-MAD (PET-MAD-S 1.6, learned from r²SCAN without spin), with D3(BJ) added, from many docked starts at a few sites of each kind and from the lowest poses, by climbing from half-made bonds and by driving them. A second search with a learned potential proposed further paths. DFT followed the likeliest paths of the likeliest sorts, going by their tops and by how firmly their products are held. A product is its own path's, and a lower one may lie at another site. A saddle has a negative curvature in DFT, and was followed down on both sides. No barrier was searched for between the gas, the bound state and a path's own start, unless its outcome or doubts say so. A lower path, or another reaction altogether, may exist.", "warnings": "The optimiser's points go through the program's interface for dynamics, which can warn of a trajectory's energy whenever the search jumps to an unrelated structure. A real change of electronic state at a given structure shows against its single point, and is then listed as a doubt.", "states": "All of these are r²SCAN+rVV10's, unless a key names another method. An atom's number is its place in the cell, and a bonded neighbour is any atom within about 1.3 times the sum of the covalent radii, which at a saddle can be a mere contact. Energies count from the surface before the step, with any arriving gas far away. An imaginary wavenumber is from DFT's curvature along a direction that the optimiser's model gave, so its size is a lower limit. A slab's gap and edges are those of the whole thin slab at its k-points, surface states and underside included, so they aren't the material's own. Where a molecule has no bound empty level, its LUMO is a state of its box. The dipole is the whole cell's, and is positive where its positive end is on top. Lists of vibrations hold the other atoms still, and so can give a smaller imaginary one. Positions are those of the molecule and the atoms that hold it, with the vacuum along +z."}, "known_errors": ["This method's transition states missed our check against measurements: r²SCAN+rVV10 put 18 of 19, mostly of small molecules on silicon and metals, lower against the gas than experiments do, and was off by 0.38 eV on average (76% of their mean size, or 3.7 decades in a rate at 250 °C), and rev-vdW-DF2 by 0.30 eV (59%). A second check judged r²SCAN+rVV10's mean errors by pass marks that we fixed beforehand. Its measurements are mostly of small molecules, and its desorptions mostly of weakly bound ones, near 200 K. The 55 free-energy barriers to desorption from metals were 22% off, mostly too high, which passes, but is no better than guessing one value for all (rev-vdW-DF2 was 30% off, mostly too low, and misses). Without Au and Ag r²SCAN+rVV10's error is 32%, which would miss. The 31 on bare oxides and graphite were 18% off, which passes (rev-vdW-DF2 was 29% off, and misses). The 20 prefactors of desorption were 1.5 decades off, mostly too high, which only just passes, but is no better than guessing one value for all. The 16 free-energy barriers to a first reaction on metals were 26% off, mostly too low, which misses (rev-vdW-DF2 was 26% off, mostly too low, and misses). The 14 free-energy barriers to a layer's decomposition on metals were 51% off, mostly too high, which misses, and is no better than guessing one value for all (rev-vdW-DF2 was 50% off, and misses). The worst was four times too high, in a perfect layer that left its fragments no free site, and 3 more layers gave no value. The 10 chances that a precursor reacts at a collision were 4.2 decades off, too high in 8, which misses, and is no better than guessing one value for all (rev-vdW-DF2 was 4.0 decades off, too high in 8, and misses). About half of those references are our estimates from the dose that saturates a face, whereas the calculation is for its best site. The 12 chances that H₂ or CH₄ reacts at a collision with a metal were 1.6 decades off, too high in 12, which passes (rev-vdW-DF2 was 1.0 decades off, too high in 10, and passes). The 43 full layers' densities were 27% off, which misses. On metals the outcome was right for 42 of 43 molecules that react on heating, and 18 of 27 that leave whole, which misses. Another 5 of its slowest cases hadn't ended. No rate was checked for a precursor of Mo, Ru or Hf, on a native oxide, or for any precursor on a layer.", "In r²SCAN+rVV10, 39 bound states moved by 0.02 eV on average (1% of the binding), and by 0.2 eV at most. The tops of 34 fastest reactions moved by 0.11 eV (11% of the barrier): four were lower by 0.1 to 0.5 eV, and three were higher, the worst by 0.8 and 1.2 eV. Once a slower reaction's top fell by 0.5 eV, which made it the fastest. Both searches share their potentials and their rules for sites, so they can miss the same path.", "Outside the rates, energies are electronic ones, extrapolated to no smearing, with no zero-point, thermal or entropy terms and no spin–orbit coupling. They hold for this slab and coverage, and the slab's size wasn't varied for this case.", "The face is one ideal slab, without steps, defects or impurities other than any that its description names, and it carries one such molecule in each cell.", "These are calculated steps on ideal slabs, and no forecast of whether or where a film grows, even where the methods agree. A rule that we built on such steps called 22 of 50 published cases of selective deposition rightly (44%), where always saying “no selectivity” gets 25.", "The SiO₂ slab isn't in its lowest form. The values here count from the slab as it was prepared, unless they say otherwise."], "doubts": ["This is one patch of 1.5 nm² of one glass, whose sites differ from each other and from other patches'. It has strained small rings, and hollows about 5 Å deep."], "binding": {"value": {"quantity": "adsorption energy, which is negative where it binds. With its sign turned it's the barrier to desorption, if none lies in the way of adsorption", "eV": {"r²SCAN+rVV10": -1.04, "HSE06-D3(BJ)": -1.18, "optB88-vdW": -1.32, "rev-vdW-DF2": -1.0, "ωB97M-V": -1.04}, "agreement": "The slab's 5 methods with dispersion agree on the sign, and span 0.32 eV, or 31% of r²SCAN+rVV10's value."}, "relaxed_poses_above_the_lowest_in_r²SCAN+rVV10_eV": "0.00, 0.00, 0.02, 0.03, 0.10, 0.11, 0.29. These are the relaxations' own energies, before any search for a lower magnetic state.", "held_by": "2 hydrogen bonds between its S and the face's H", "shortest_distances_Å": {"its S to the face's H": 2.22}, "states": {"the surface alone": {"bonded_neighbours_Å": {"H185": "O183 0.96", "H201": "O199 0.96"}, "bader_charges_e": {"H185": 0.61, "H201": 0.62}, "gap_eV": {"r²SCAN+rVV10": 6.22, "HSE06-D3(BJ)": 7.34}, "band_edges_from_the_vacuum_eV": {"r²SCAN+rVV10": {"highest_filled": -8.15, "lowest_empty": -1.93}, "HSE06-D3(BJ)": {"highest_filled": -9.09, "lowest_empty": -1.75}}, "dipole_e_Å": -0.97}, "the free molecule": {"bonded_neighbours_Å": {"S211": "H229 1.34, C210 1.82"}, "bader_charges_e": {"S211": 0.0}, "homo_lumo_gap_eV": {"r²SCAN+rVV10": 5.35, "HSE06-D3(BJ)": 5.73}}, "the bound molecule": {"bonded_neighbours_Å": {"H185": "O183 0.97", "H201": "O199 0.97", "S211": "H229 1.34, C210 1.83"}, "bader_charges_e": {"H185": 0.62, "H201": 0.62, "S211": -0.07, "sum over the atoms from the gas": 0.09}, "gap_eV": {"r²SCAN+rVV10": 5.06, "HSE06-D3(BJ)": 5.86}, "dipole_e_Å": -1.13}}, "vibrations": {"method": "r²SCAN+rVV10, harmonic, with imaginary wavenumbers written as negative", "moving_atoms": "C8H18S", "zero_point_energy_less_the_reactants_eV": 0.03, "wavenumbers_per_cm": [3104, 3096, 3088, 3063, 3055, 3047, 3039, 3025, 3018, 3016, 3009, 3004, 3001, 2993, 2992, 2983, 2980, 2709, 1500, 1494, 1490, 1485, 1477, 1471, 1466, 1464, 1451, 1400, 1390, 1388, 1375, 1344, 1335, 1332, 1324, 1319, 1293, 1290, 1258, 1249, 1212, 1207, 1137, 1135, 1083, 1082, 1066, 1049, 1029, 1023, 969, 934, 904, 883, 825, 769, 756, 736, 726, 635, 503, 473, 380, 312, 297, 244, 238, 223, 172, 155, 141, 115, 102, 90, 78, 71, 59, 39, 34, 23, 11]}, "positions_Å": "O183 8.31 9.83 15.88; H185 9.24 9.52 15.92; O199 11.61 12.97 15.90; H201 11.74 12.02 16.04; C203 20.06 12.60 18.59; C204 18.55 12.58 18.40; C205 18.06 11.32 17.72; C206 16.54 11.27 17.57; C207 16.08 10.14 16.66; C208 14.58 9.94 16.67; C209 14.12 8.86 15.69; C210 12.70 8.39 15.90; S211 11.44 9.73 15.80; H212 20.41 13.53 19.04; H213 20.58 12.49 17.63; H214 20.39 11.77 19.23; H215 18.06 12.70 19.37; H216 18.25 13.45 17.80; H217 18.39 10.44 18.28; H218 18.52 11.24 16.74; H219 16.18 12.22 17.18; H220 16.08 11.15 18.56; H221 16.57 9.20 16.96; H222 16.43 10.33 15.64; H223 14.25 9.67 17.68; H224 14.08 10.89 16.43; H225 14.26 9.20 14.66; H226 14.76 7.97 15.81; H227 12.56 7.99 16.91; H228 12.40 7.62 15.20; H229 11.48 9.90 14.47"}, "reactions": [{"sort": "condensation of its S–H with the face's O–H group", "equation": "OH* + OctSH → C₈H₁₇S* + H₂O", "reacting_bonds": {"where_the_path's_search_began": "in place of an OH bonded to one Si, with the molecule's hydrogen going straight to the OH", "bonds_to_form": ["H229–O183", "Si141–S211"], "bonds_to_break": ["S211–H229", "Si141–O183"]}, "outcome": "One saddle was found on the path. At the path's start the molecule had already made a five-fold adduct with the face. Driven back in DFT, that crossed a saddle at about +0.24 eV in r²SCAN+rVV10, which isn't clearly above the rest of the path.", "values": [{"quantity": "barrier, from the bound molecule to the highest saddle", "eV": {"r²SCAN+rVV10": 1.75, "HSE06-D3(BJ)": 1.82, "optB88-vdW": 1.72, "rev-vdW-DF2": 1.66, "ωB97M-V": 1.92}, "agreement": "The slab's 5 methods with dispersion span 0.26 eV, or 15% of r²SCAN+rVV10's value."}, {"quantity": "energy of the highest saddle, from the reactants apart", "eV": {"r²SCAN+rVV10": 0.71, "HSE06-D3(BJ)": 0.64, "optB88-vdW": 0.4, "rev-vdW-DF2": 0.66, "ωB97M-V": 0.88}, "agreement": "The slab's 5 methods with dispersion agree on the sign, and span 0.48 eV, or 68% of r²SCAN+rVV10's value."}, {"quantity": "reaction energy with all the products on the surface, from the reactants apart", "eV": {"r²SCAN+rVV10": -0.62, "HSE06-D3(BJ)": -0.83, "optB88-vdW": -0.93, "rev-vdW-DF2": -0.62, "ωB97M-V": -0.63}, "agreement": "The slab's 5 methods with dispersion agree on the sign, and span 0.31 eV, or 50% of r²SCAN+rVV10's value."}, {"quantity": "reaction energy with the by-product in the gas, from the reactants apart", "eV": {"r²SCAN+rVV10": -0.05, "HSE06-D3(BJ)": -0.28, "optB88-vdW": -0.36, "rev-vdW-DF2": -0.09, "ωB97M-V": -0.13}, "agreement": "The slab's 5 methods with dispersion agree on the sign, and span 0.31 eV, about a value near zero."}, {"quantity": "desorption energy of the by-product, which includes the surface's relaxation afterwards, with no barrier searched for", "eV": {"r²SCAN+rVV10": 0.56, "HSE06-D3(BJ)": 0.55, "optB88-vdW": 0.57, "rev-vdW-DF2": 0.54, "ωB97M-V": 0.5}, "agreement": "The slab's 5 methods with dispersion agree on the sign, and span 0.07 eV, or 12% of r²SCAN+rVV10's value."}], "states": [{"state": "the path's start", "is": "a minimum", "energy_eV": 0.18, "lengths_Å": {"H229–O183": 2.58, "Si141–S211": 2.36, "S211–H229": 1.34, "Si141–O183": 1.73}, "bonded_neighbours_Å": {"Si141": "O155 1.67, O132 1.68, O129 1.70, O183 1.73, S211 2.36", "O183": "H185 0.96, Si141 1.73", "S211": "H229 1.34, C210 1.83, Si141 2.36", "H229": "S211 1.34"}, "bader_charges_e": {"Si141": 3.28, "O183": -1.37, "S211": -0.14, "H229": 0.03, "sum over the atoms from the gas": 0.11}, "gap_eV": {"r²SCAN+rVV10": 5.65, "HSE06-D3(BJ)": 6.71}, "dipole_e_Å": -0.49}, {"state": "the saddle", "is": "a saddle", "energy_eV": 0.71, "lengths_Å": {"H229–O183": 1.39, "Si141–S211": 2.27, "S211–H229": 1.53, "Si141–O183": 1.91}, "angles_deg": {"S211–H229–O183": 130, "Si141–O183–H229": 81, "H229–S211–Si141": 67, "O183–Si141–S211": 78}, "imaginary_wavenumber_per_cm": 972, "bonded_neighbours_Å": {"Si141": "O155 1.64, O132 1.67, O129 1.67, O183 1.91, S211 2.27", "O183": "H185 0.97, Si141 1.91", "S211": "H229 1.53, C210 1.84, Si141 2.27", "H229": "S211 1.53"}, "bader_charges_e": {"Si141": 3.26, "O183": -1.27, "S211": -0.56, "H229": 0.38}, "gap_eV": {"r²SCAN+rVV10": 5.72, "HSE06-D3(BJ)": 6.58}, "dipole_e_Å": -0.64}, {"state": "the path's end", "is": "a minimum", "energy_eV": -0.62, "lengths_Å": {"H229–O183": 0.97, "Si141–S211": 2.11, "S211–H229": 2.4, "Si141–O183": 3.55}, "bonded_neighbours_Å": {"Si141": "O155 1.61, O129 1.62, O132 1.64, S211 2.11", "O183": "H185 0.96, H229 0.97", "S211": "C210 1.85, Si141 2.11", "H229": "O183 0.97"}, "bader_charges_e": {"Si141": 3.25, "O183": -1.18, "S211": -0.81, "H229": 0.59}, "gap_eV": {"r²SCAN+rVV10": 5.02, "HSE06-D3(BJ)": 5.8}, "dipole_e_Å": -0.71}, {"state": "the surface after the step", "is": "a minimum", "lengths_Å": {"Si141–S211": 2.09}, "bonded_neighbours_Å": {"Si141": "O155 1.61, O129 1.62, O132 1.66, S211 2.09", "S211": "C210 1.85, Si141 2.09"}, "bader_charges_e": {"Si141": 3.23, "S211": -0.8}, "gap_eV": {"r²SCAN+rVV10": 4.6, "HSE06-D3(BJ)": 5.39}, "band_edges_from_the_vacuum_eV": {"r²SCAN+rVV10": {"highest_filled": -6.59, "lowest_empty": -1.99}, "HSE06-D3(BJ)": {"highest_filled": -7.17, "lowest_empty": -1.78}}, "dipole_e_Å": -1.11}, {"state": "the leaving gas", "is": "a molecule of H₂O", "lengths_Å": {"H229–O183": 0.96}, "bonded_neighbours_Å": {"O183": "H185 0.96, H229 0.96", "H229": "O183 0.96"}, "bader_charges_e": {"O183": -1.13, "H229": 0.57}, "homo_lumo_gap_eV": {"r²SCAN+rVV10": 7.22, "HSE06-D3(BJ)": 7.97}}], "vibrations_at_its_top": {"method": "r²SCAN+rVV10, harmonic, with imaginary wavenumbers written as negative", "moving_atoms": "C8H20OSSi", "zero_point_energy_less_the_reactants_eV": 0.0, "wavenumbers_per_cm": [3751, 3406, 3134, 3098, 3083, 3067, 3054, 3046, 3038, 3019, 3013, 3012, 3008, 3006, 2992, 2989, 2981, 2951, 2945, 1576, 1503, 1499, 1492, 1486, 1476, 1471, 1470, 1465, 1454, 1395, 1386, 1384, 1375, 1343, 1336, 1332, 1323, 1317, 1296, 1287, 1261, 1257, 1242, 1213, 1193, 1134, 1114, 1077, 1074, 1060, 1048, 1026, 1009, 989, 983, 921, 904, 888, 854, 824, 773, 749, 744, 737, 660, 653, 630, 538, 502, 476, 472, 465, 373, 347, 312, 269, 260, 259, 220, 206, 167, 157, 144, 120, 112, 96, 86, 70, 68, 50, 46, 25, -964]}, "positions_Å": {"the saddle": "O129 8.71 10.68 13.46; O132 6.84 9.05 13.90; Si141 7.54 10.39 14.62; O155 7.11 11.96 14.80; O183 6.36 9.98 16.07; H185 6.24 10.76 16.62; C203 18.06 10.89 17.78; C204 16.81 10.94 16.92; C205 15.84 9.80 17.22; C206 14.53 9.93 16.44; C207 13.52 8.83 16.72; C208 12.18 9.10 16.06; C209 11.14 8.00 16.28; C210 9.82 8.29 15.58; S211 8.99 9.78 16.26; H212 18.75 11.70 17.52; H213 18.59 9.94 17.64; H214 17.82 10.99 18.84; H215 16.30 11.90 17.07; H216 17.08 10.90 15.86; H217 15.62 9.78 18.29; H218 16.32 8.85 16.98; H219 14.75 9.96 15.37; H220 14.08 10.91 16.69; H221 13.38 8.73 17.81; H222 13.92 7.86 16.38; H223 11.78 10.04 16.46; H224 12.33 9.24 14.98; H225 11.52 7.06 15.87; H226 10.98 7.84 17.35; H227 9.12 7.46 15.64; H228 10.00 8.54 14.53; H229 7.54 9.45 16.59", "the surface after the step": "O129 8.81 10.79 13.42; O132 6.84 9.07 13.91; Si141 7.71 10.34 14.52; O155 6.79 11.63 14.80; C203 17.59 10.93 17.56; C204 16.38 10.86 16.64; C205 15.42 9.74 17.00; C206 14.14 9.75 16.18; C207 13.10 8.75 16.66; C208 11.77 8.87 15.94; C209 10.69 7.98 16.54; C210 9.31 8.17 15.92; S211 8.59 9.82 16.35; H212 18.27 11.73 17.27; H213 18.15 9.99 17.53; H214 17.29 11.10 18.60; H215 15.84 11.82 16.70; H216 16.71 10.75 15.60; H217 15.16 9.82 18.06; H218 15.93 8.77 16.88; H219 14.37 9.58 15.12; H220 13.71 10.77 16.23; H221 12.94 8.90 17.74; H222 13.49 7.73 16.55; H223 11.42 9.91 15.99; H224 11.89 8.64 14.88; H225 10.96 6.92 16.40; H226 10.62 8.14 17.62; H227 8.61 7.42 16.27; H228 9.38 8.09 14.83"}}, {"sort": "scission of its S–H bond", "equation": "OctSH → C₈H₁₇S* + H*, by S–H scission, opening one of the face's Si–O bonds", "reacting_bonds": {"where_the_path's_search_began": "with the molecule's H brought to an O atom bonded to two Si, and its S to a Si atom bonded to four O, across the bond between those", "bonds_to_form": ["H229–O159", "S211–Si149"], "bonds_to_break": ["S211–H229", "O159–Si149"]}, "outcome": "One saddle was found on the path. Another proposed path has a saddle 0.32 eV lower in r²SCAN+rVV10, but was passed over, as its product was poorer or its other stages higher or not found. The product has a lower form, which a learned potential found and DFT relaxed, and the way to it wasn't calculated. The reaction energy is that form's.", "values": [{"quantity": "barrier, from the bound molecule to the highest saddle", "eV": {"r²SCAN+rVV10": 1.8, "HSE06-D3(BJ)": 1.91, "optB88-vdW": 1.9, "rev-vdW-DF2": 1.75, "ωB97M-V": 1.97}, "agreement": "The slab's 5 methods with dispersion span 0.22 eV, or 12% of r²SCAN+rVV10's value."}, {"quantity": "energy of the highest saddle, from the reactants apart", "eV": {"r²SCAN+rVV10": 0.76, "HSE06-D3(BJ)": 0.73, "optB88-vdW": 0.58, "rev-vdW-DF2": 0.75, "ωB97M-V": 0.93}, "agreement": "The slab's 5 methods with dispersion agree on the sign, and span 0.35 eV, or 46% of r²SCAN+rVV10's value."}, {"quantity": "reaction energy with all the products on the surface, from the reactants apart", "eV": {"r²SCAN+rVV10": -0.36, "HSE06-D3(BJ)": -0.41, "optB88-vdW": -0.49, "rev-vdW-DF2": -0.2, "ωB97M-V": -0.37}, "agreement": "The slab's 5 methods with dispersion agree on the sign, and span 0.29 eV, or 81% of r²SCAN+rVV10's value."}], "states": [{"state": "the saddle", "is": "a saddle", "energy_eV": 0.76, "lengths_Å": {"H229–O159": 1.19, "S211–Si149": 2.33, "S211–H229": 1.63, "O159–Si149": 1.86}, "angles_deg": {"S211–H229–O159": 131, "Si149–O159–H229": 89, "H229–S211–Si149": 65, "O159–Si149–S211": 75}, "imaginary_wavenumber_per_cm": 891, "bonded_neighbours_Å": {"Si149": "O145 1.65, O177 1.67, O127 1.68, O159 1.86, S211 2.33", "O159": "H229 1.19, Si158 1.63, Si149 1.86", "S211": "H229 1.63, C210 1.83, Si149 2.33", "H229": "O159 1.19, S211 1.63"}, "bader_charges_e": {"Si149": 3.25, "O159": -1.56, "S211": -0.57, "H229": 0.49, "sum over the atoms from the gas": 0.04}, "gap_eV": {"r²SCAN+rVV10": 5.17, "HSE06-D3(BJ)": 5.98}, "dipole_e_Å": -0.59}, {"state": "the settled product", "bonded_neighbours_Å": {"Si149": "O145 1.61, O127 1.63, O177 1.64, S211 2.11", "O159": "H229 0.97, Si158 1.62", "S211": "C210 1.84, Si149 2.11", "H229": "O159 0.97"}, "bader_charges_e": {"Si149": 3.24, "O159": -1.47, "S211": -0.8, "H229": 0.61}, "gap_eV": {"r²SCAN+rVV10": 4.79, "HSE06-D3(BJ)": 5.58}, "dipole_e_Å": -0.81}]}], "rates": {"about": "Rates are by transition-state theory, from each named method's energies on r²SCAN+rVV10's structures, with a value for each temperature. The spread is the range of the methods' logarithms. rev-vdW-DF2 and optB88-vdW are close kin, so their agreement shows little. Gases are ideal, with their translation, rigid rotation, symmetry number and spin. Calculated vibrations are r²SCAN+rVV10's harmonic ones, of the whole molecule and of the surface's light atoms that it engages. A small imaginary one counts as real, and any under 50 cm⁻¹ is raised to that. Estimated vibrations come from a rule of ours, which turns a gas's rigid motions into soft vibrations and is fitted to calculated ones, so their prefactors are only typical ones. On 919 calculated states, most of them outside that fit, it misses the free energy's thermal part by 12% on average (about 13-fold in a rate at 280 °C), and by far more with bulky ligands, so it's shifted to match a like calculated state where there is one. Every site is taken to cover 0.2 nm², to match the calculated one, to ignore its neighbours and to trap each molecule that strikes it while it's empty. Desorption follows from that by detailed balance. “At once” marks a constant over kT/h, about 10¹³ s⁻¹, where this theory fails and no spread is given. A reaction's rate is how fast an unreacted site is converted for good, if that were its only reaction. A product can fall back until its by-product leaves, or until a further step uses it up, which is assumed to take a second. Only the time that a site spends unreacted is counted, so a rate can exceed that step's. The rate includes the wait for a molecule, so it can't exceed the collisions, and methods that all reach that limit may still differ on the barrier. Tunnelling, other conformers and a weakly bound molecule's free gliding are left out, so the spread isn't the whole error. These are single steps on an ideal face, and not rates of growth.", "celsius": [150, 250, 350, 450], "gas_pressure_Pa": 10, "log10_collisions_with_a_site_per_second": [4.3, 4.3, 4.2, 4.2], "the_whole_molecule": {"vibrations": "calculated", "entropy_of_adsorption_J_per_mol_K_at_250_C_and_1_bar": -198, "desorption": {"log10_prefactor_per_second_at_250_C": 18.4, "arrhenius_activation_energy_eV_at_250_C": {"r²SCAN+rVV10": 0.92, "rev-vdW-DF2": 0.88, "optB88-vdW": 1.2, "HSE06-D3(BJ)": 1.07, "ωB97M-V": 0.93}, "log10_rate_constant_per_second": {"r²SCAN+rVV10": [7.4, 9.5, 10.9, 11.9], "rev-vdW-DF2": [7.9, 9.9, 11.3, 12.2], "optB88-vdW": [4.0, 6.8, 8.6, 10.0], "HSE06-D3(BJ)": [5.6, 8.1, 9.7, 10.9], "ωB97M-V": [7.3, 9.4, 10.9, 11.9], "spread": [3.9, 3.1, 2.7, 2.2]}}, "log10_share_of_sites_taken_if_it_did_not_react": {"r²SCAN+rVV10": [-3.1, -5.2, -6.7, -7.7], "rev-vdW-DF2": [-3.5, -5.6, -7.0, -8.0], "optB88-vdW": [-0.2, -2.5, -4.4, -5.7], "HSE06-D3(BJ)": [-1.3, -3.8, -5.5, -6.7], "ωB97M-V": [-3.0, -5.2, -6.6, -7.7], "spread": [3.3, 3.1, 2.6, 2.3]}}, "reactions": [{"equation": "OH* + OctSH → C₈H₁₇S* + H₂O", "vibrations": "calculated", "over_its_transition_state_from_the_bound_molecule": {"log10_prefactor_per_second_at_250_C": 11.1, "arrhenius_activation_energy_eV_at_250_C": {"r²SCAN+rVV10": 1.68, "rev-vdW-DF2": 1.59, "optB88-vdW": 1.65, "HSE06-D3(BJ)": 1.76, "ωB97M-V": 1.85}, "log10_rate_constant_per_second": {"r²SCAN+rVV10": [-8.9, -5.1, -2.5, -0.6], "rev-vdW-DF2": [-7.8, -4.2, -1.7, 0.0], "optB88-vdW": [-8.5, -4.8, -2.2, -0.4], "HSE06-D3(BJ)": [-9.8, -5.8, -3.1, -1.1], "ωB97M-V": [-10.9, -6.7, -3.9, -1.8], "spread": [3.1, 2.5, 2.2, 1.8]}}, "log10_reverse_rate_constant_per_second": {"r²SCAN+rVV10": [-3.0, -0.3, 1.6, 3.0], "rev-vdW-DF2": [-2.5, 0.1, 2.0, 3.3], "optB88-vdW": [-3.1, -0.3, 1.6, 2.9], "HSE06-D3(BJ)": [-4.8, -1.7, 0.4, 1.9], "ωB97M-V": [-5.2, -2.0, 0.1, 1.7], "spread": [2.7, 2.1, 1.9, 1.6]}, "desorption_of_its_by_product": {"log10_prefactor_per_second_at_250_C": 15.4, "arrhenius_activation_energy_eV_at_250_C": {"r²SCAN+rVV10": 0.47, "rev-vdW-DF2": 0.44, "optB88-vdW": 0.48, "HSE06-D3(BJ)": 0.46, "ωB97M-V": 0.41}, "log10_rate_constant_per_second": {"r²SCAN+rVV10": [9.8, 10.9, 11.6, 12.1], "rev-vdW-DF2": [10.1, 11.2, 11.8, 12.3], "optB88-vdW": [9.7, 10.8, 11.5, 12.0], "HSE06-D3(BJ)": [9.9, 11.0, 11.7, 12.2], "ωB97M-V": [10.5, 11.5, 12.1, 12.5], "spread": [0.8, 0.7, 0.6, 0.5]}}, "log10_chance_that_a_colliding_molecule_reacts_before_it_leaves": {"r²SCAN+rVV10": [-16.3, -14.6, -13.4, -12.5], "rev-vdW-DF2": [-15.7, -14.1, -13.0, -12.2], "optB88-vdW": [-12.5, -11.6, -10.9, -10.3], "HSE06-D3(BJ)": [-15.4, -13.9, -12.8, -12.0], "ωB97M-V": [-18.2, -16.2, -14.7, -13.7], "spread": [5.7, 4.6, 3.8, 3.4]}, "log10_rate_per_site_per_second_if_it_were_the_only_reaction": {"r²SCAN+rVV10": [-11.9, -10.3, -9.2, -8.3], "rev-vdW-DF2": [-11.3, -9.8, -8.7, -8.0], "optB88-vdW": [-8.7, -7.3, -6.6, -6.1], "HSE06-D3(BJ)": [-11.1, -9.6, -8.6, -7.8], "ωB97M-V": [-13.9, -11.9, -10.5, -9.5], "spread": [5.2, 4.6, 3.9, 3.4]}}, {"equation": "OctSH → C₈H₁₇S* + H*, by S–H scission, opening one of the face's Si–O bonds", "note": "By r²SCAN+rVV10 at 250 °C its product mostly falls back, so its rate rests on the assumed further step, and would be higher if that is quicker.", "vibrations": "calculated and estimated", "over_its_transition_state_from_the_bound_molecule": {"log10_prefactor_per_second_at_250_C": 12.0, "arrhenius_activation_energy_eV_at_250_C": {"r²SCAN+rVV10": 1.72, "rev-vdW-DF2": 1.67, "optB88-vdW": 1.82, "HSE06-D3(BJ)": 1.84, "ωB97M-V": 1.89}, "log10_rate_constant_per_second": {"r²SCAN+rVV10": [-8.5, -4.6, -2.0, 0.0], "rev-vdW-DF2": [-7.9, -4.1, -1.6, 0.3], "optB88-vdW": [-9.7, -5.6, -2.8, -0.7], "HSE06-D3(BJ)": [-9.9, -5.7, -2.9, -0.8], "ωB97M-V": [-10.6, -6.3, -3.4, -1.2], "spread": [2.7, 2.2, 1.8, 1.5]}}, "log10_reverse_rate_constant_per_second": {"r²SCAN+rVV10": [-0.1, 2.4, 4.2, 5.4], "rev-vdW-DF2": [1.9, 4.0, 5.5, 6.6], "optB88-vdW": [0.5, 2.9, 4.6, 5.8], "HSE06-D3(BJ)": [-0.3, 2.3, 4.0, 5.3], "ωB97M-V": [-2.1, 0.8, 2.8, 4.2], "spread": [4.0, 3.2, 2.7, 2.4]}, "log10_rate_of_first_reaching_its_product_per_site_per_second": {"r²SCAN+rVV10": [-11.6, -9.9, -8.6, -7.7], "rev-vdW-DF2": [-11.5, -9.8, -8.6, -7.7], "optB88-vdW": [-9.9, -8.1, -7.2, -6.5], "HSE06-D3(BJ)": [-11.2, -9.5, -8.4, -7.5], "ωB97M-V": [-13.6, -11.4, -10.0, -8.9], "spread": [3.7, 3.3, 2.8, 2.4]}, "log10_rate_per_site_per_second_if_it_were_the_only_reaction": {"r²SCAN+rVV10": [-11.9, -12.3, -12.8, -13.1], "rev-vdW-DF2": [-13.4, -13.8, -14.1, -14.2], "optB88-vdW": [-10.6, -11.0, -11.7, -12.2], "HSE06-D3(BJ)": [-11.4, -11.8, -12.4, -12.8], "ωB97M-V": [-13.6, -12.3, -12.7, -13.1], "spread": [3.0, 2.8, 2.4, 2.0]}}]}, "run_times": ["placing of the adsorbate's starts, by geometry alone: 9 s on 4 vCPUs (AMD EPYC).", "relaxations with a learned potential, and not DFT, 2 runs (229 atoms): 2 to 60 s each on one shared H100.", "anneals by molecular dynamics, and relaxations with a learned potential, and not DFT, 3 runs (226 to 229 atoms): 53 to 59 s each on one shared H100.", "search for poses with the learned potential PET-MAD-S 1.6.0 and D3 (229 atoms): 2,850 s on 16 vCPUs (AMD EPYC).", "r²SCAN+rVV10 relaxation, with the learned potential PET-MAD choosing the steps, 17 runs (202 to 229 atoms): 92 to 300 s each on 16 vCPUs (AMD EPYC).", "r²SCAN+rVV10 single point, with a search for lower electronic states, 18 runs (202 to 229 atoms): 119 to 263 s each on 16 vCPUs (AMD EPYC, Intel Xeon).", "r²SCAN+rVV10 relaxation of a molecule in the DFT code, with the learned potential PET-MAD choosing the steps, 2 runs (3 to 27 atoms): 19 to 30 s each on 8 vCPUs (AMD EPYC).", "r²SCAN+rVV10 single point of a molecule in the DFT code, with a search for lower electronic states, 2 runs (3 to 27 atoms): 12 to 35 s each on 8 vCPUs (AMD EPYC).", "search for the step's paths with the learned potential PET-MAD and D3(BJ), 2 runs (229 atoms): 5,909 to 9,039 s each on 16 vCPUs (AMD EPYC, Intel Xeon).", "first guesses at the step's saddles with the learned potential PET-MAD and D3(BJ), 2 runs (229 atoms): 808 to 831 s each on 16 vCPUs (AMD EPYC).", "searches for saddles and their ends with a learned potential, and not DFT, 6 runs (229 atoms): 48 to 308 s each on one shared H100.", "turning groups about their bonds, with no energies, 2 runs: 4 s each on 4 vCPUs (Intel Xeon).", "checks of the proposed structures with the learned potential PET-MAD and D3(BJ), 2 runs (229 atoms): 410 to 1,971 s each on 8 vCPUs (AMD EPYC).", "r²SCAN+rVV10 search for saddles and their ends in the DFT code, with the learned potential PET-MAD choosing the steps, 3 runs (229 atoms): 2,997 to 4,490 s each on 16 vCPUs (AMD EPYC, Intel Xeon).", "rev-vdW-DF2 single point, with a search for lower electronic states, 3 runs (202 to 229 atoms): 103 to 148 s each on 16 vCPUs (AMD EPYC).", "optB88-vdW single point, with a search for lower electronic states, 3 runs (202 to 229 atoms): 82 to 132 s each on 16 vCPUs (AMD EPYC).", "HSE06-D3(BJ) single point, with a search for lower electronic states, 3 runs (202 to 229 atoms): 21 to 29 s each on one H200.", "ωB97M-V single point, with a search for lower electronic states, 3 runs (202 to 229 atoms): 66 to 75 s each on one H200.", "rev-vdW-DF2 single point of a molecule in the DFT code, with a search for lower electronic states, 2 runs (3 to 27 atoms): 12 to 31 s each on 8 vCPUs (AMD EPYC).", "optB88-vdW single point of a molecule in the DFT code, with a search for lower electronic states, 2 runs (3 to 27 atoms): 11 to 34 s each on 8 vCPUs (AMD EPYC).", "HSE06-D3(BJ) single point of a molecule in the DFT code, with a search for lower electronic states (27 atoms): 13 s on one H200.", "ωB97M-V single point of a molecule in the DFT code, with a search for lower electronic states (27 atoms): 15 s on one H200.", "rev-vdW-DF2 single points on 3 structures in the DFT code, with a search for lower electronic states (229 atoms): 352 s on 16 vCPUs (AMD EPYC).", "optB88-vdW single points on 3 structures in the DFT code, with a search for lower electronic states (229 atoms): 356 s on 16 vCPUs (AMD EPYC).", "HSE06-D3(BJ) single points on 3 structures in the DFT code, with a search for lower electronic states (229 atoms): 70 s on one H200.", "ωB97M-V single points on 3 structures in the DFT code, with a search for lower electronic states (229 atoms): 218 s on one H200.", "HSE06-D3(BJ) single point of a molecule in the DFT code, with a search for lower electronic states (3 atoms): 11 s on 8 vCPUs (AMD EPYC).", "ωB97M-V single point of a molecule in the DFT code, with a search for lower electronic states (3 atoms): 34 s on 8 vCPUs (AMD EPYC).", "rev-vdW-DF2 single points on 4 structures in the DFT code, with a search for lower electronic states (229 atoms): 556 s on 16 vCPUs (AMD EPYC).", "optB88-vdW single points on 4 structures in the DFT code, with a search for lower electronic states (229 atoms): 411 s on 16 vCPUs (AMD EPYC).", "HSE06-D3(BJ) single points on 4 structures in the DFT code, with a search for lower electronic states (229 atoms): 86 s on one H200.", "ωB97M-V single points on 4 structures in the DFT code, with a search for lower electronic states (229 atoms): 288 s on one H200.", "r²SCAN+rVV10 force constants by finite differences in the DFT code, 16 runs (202 to 229 atoms): 319 to 2,758 s each on 16 vCPUs (AMD EPYC, Intel Xeon).", "r²SCAN+rVV10 force constants by finite differences in the DFT code, 2 runs (3 to 27 atoms): 49 to 1,593 s each on 8 vCPUs (AMD EPYC)."]}